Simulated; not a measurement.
{"formula": "K2TlCeSe4", "space_group": "P2/m", "property": "plasma frequency and Fermi velocity", "method": {"name": "r²SCAN+rVV10", "program": "The DFT code and BoltzTraP2 26.3.1", "known_error": "In our tests on 28 metals, its plasma frequencies missed the measured ones by 13% in the median and were mostly too high, most of all in the magnets Fe and FeSn, at 1.7 and 2.6 times the measured."}, "notes": ["BoltzTraP2 interpolated the bands from 638 irreducible k-points. The sums over the Fermi surface are at 300 K, without spin–orbit coupling. The plasma frequency is Drude's, unscreened. All electrons are taken to have one mean free path λ, which isn't calculated. Correlations that make electrons heavier are left out.", "These are the figures of the magnetic order that is given, and can change much with that order.", "Where Ce's 4f states lie at the Fermi level, their correlation can make the real velocity and plasma frequency far lower.", "The remaining notes are on the crystal's structure and ground state.", "r²SCAN leaves the 4f electron of trivalent Ce at the Fermi level, which can make an insulator a metal. A partly filled 4f shell has several states in r²SCAN, and a calculation can end in one that is up to 0.1 eV per atom above the lowest.", "r²SCAN+rVV10 can give a metal moments that are too large, or that the real one lacks, and can choose the wrong order."], "caution": "The crystal's structure or ground state is in some doubt; see the notes after the results.", "values": {"plasma_frequency_eV": 1.39, "rms_fermi_velocity_1e5_m_per_s": 1.43, "resistivity_times_mean_free_path_1e-16_ohm_m2": 73.5, "lowest_plasma_frequency_eV": 0.57, "highest_plasma_frequency_eV": 1.76, "resistivity_times_mean_free_path_along_best_axis_1e-16_ohm_m2": 50.0, "resistivity_times_mean_free_path_along_worst_axis_1e-16_ohm_m2": 386, "spin_polarisation_of_current_percent": -26}, "structure": {"cell": {"a": 7.395, "b": 4.244, "c": 8.037, "beta": 108.67}, "sites": [["K", "1a", 0, 0, 0], ["K", "1e", 0.5, 0.5, 0], ["Tl", "1f", 0, 0.5, 0.5], ["Ce", "1g", 0.5, 0, 0.5], ["Se", "2m", 0.2328, 0, 0.7079], ["Se", "2n", 0.2685, 0.5, 0.2834]], "relaxed_in": "r²SCAN+rVV10", "starting_structure": "a calculated one from the Alexandria database"}, "ground_state": {"method": "r²SCAN+rVV10", "program": "dft", "energy_above_hull_meV_per_atom": 61, "magnetic_order": "ferromagnetic", "kind_of_order_is_decided_in_this_method": false}, "notes_on_the_results": {"notes": ["The plasma frequency is 1.76 eV at 2° from a, 1.53 along b and 0.57 at 2° from the normal to the ab plane, with a root mean square of 1.39.", "The resistivity times λ is 50.0 × 10⁻¹⁶ Ω m² along a, 54.8 along b and 386 normal to the ab plane, with a harmonic mean of 73.5.", "The mean plasma frequency is 0.85 eV for the majority spin and 1.10 eV for the minority spin, which add in squares. In these sums the two spins have 0.99 and 0.08 states per eV and atom, with root-mean-square velocities of 0.91 and 4.13 × 10⁵ m/s. With one relaxation time, the current's spin polarisation is 26%, in favour of the minority spin.", "The remaining notes are on the crystal's structure and ground state.", "The magnetic order is undecided, since the lowest states are too close to rank with confidence."]}, "run_times": {"this_property": ["r²SCAN+rVV10 single point with band energies, 5 runs (8 atoms, 384 k-points, spin-polarised): from 2.0 min to 4.6 min (both of those: bands at 320 k-points) on 16 vCPUs (Intel Xeon), summing to 14 min.", "BoltzTraP2, band interpolation and Boltzmann transport, 3 runs (8 atoms, 3 bands): from 3 s (91 irreducible k-points) to 6 s (638 irreducible k-points) on 4 vCPUs (AMD EPYC), summing to 13 s.", "Together these used 3.8 vCPU-hours."]}}